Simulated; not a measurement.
{"material": "amorphous Sn₇₁In₂₀Ga₉ oxide", "nominal_atomic_percent": {"Ga": 3.15, "In": 7.01, "O": 64.97, "Sn": 24.87}, "how_its_cells_were_made": "The learned potential PET-MAD-S 1.6 cooled 6 melts of about 100 atoms (starting temperature 3400 to 3800 K) at 75 to 84 K/ps, with its pressure corrected to DFT's, to 45% of their starting temperature, and then to 300 K in a few ps. VASP, in r²SCAN+rVV10 without spin, then relaxed each glass's atoms and volume at 0 K. Springs kept the hot anions from pairing. So fast a quench leaves more disorder than a real glass has, and the composition may really crystallise or unmix.", "cell": "Number 3 of 6. One cell's values scatter about the glass's.", "atoms_in_the_cell": {"Ga": 3, "In": 7, "O": 65, "Sn": 25}, "structure": {"method": "A learned potential's quench, last relaxed in r²SCAN+rVV10 by our DFT code.", "cubic_cell_side_angstrom": 10.785, "positions_angstrom": {"Ga": [[5.08, 4.21, 5.57], [0.77, 5.51, 5.87], [8.16, 1.43, 9.0]], "In": [[1.89, 9.79, 9.16], [3.27, 5.39, 3.2], [3.41, 7.32, 6.09], [7.72, 1.67, 5.92], [10.42, 4.43, 2.79], [8.34, 5.52, 5.11], [8.88, 6.61, 8.39]], "O": [[5.25, 8.47, 6.67], [0.7, 8.03, 8.67], [5.84, 0.67, 3.67], [4.41, 0.66, 6.03], [4.26, 1.32, 1.55], [3.31, 5.06, 10.13], [8.53, 0.82, 4.18], [3.09, 9.81, 0.49], [6.51, 1.68, 7.75], [7.11, 3.9, 6.16], [7.77, 9.21, 1.98], [8.67, 4.55, 8.74], [8.65, 3.82, 3.86], [6.11, 5.7, 8.96], [8.69, 10.66, 9.88], [7.51, 6.61, 6.69], [1.55, 9.72, 7.0], [3.88, 10.54, 8.65], [10.19, 6.4, 6.76], [4.54, 6.36, 1.82], [0.74, 4.29, 0.98], [7.01, 2.22, 1.85], [4.39, 5.85, 4.98], [3.42, 9.23, 4.93], [1.1, 10.0, 2.88], [5.8, 4.16, 0.9], [2.19, 5.6, 7.14], [6.74, 8.47, 4.49], [10.27, 9.19, 4.72], [9.21, 1.8, 7.46], [10.25, 7.43, 1.87], [3.21, 3.59, 2.11], [9.09, 8.81, 7.41], [9.53, 2.29, 10.18], [3.55, 3.16, 4.9], [6.79, 7.22, 0.68], [4.8, 3.65, 7.35], [1.38, 7.39, 5.37], [1.46, 1.54, 0.68], [7.15, 5.99, 3.33], [0.53, 9.67, 0.11], [8.93, 7.83, 10.08], [0.39, 3.58, 6.24], [0.71, 0.96, 5.4], [4.58, 7.79, 10.38], [5.76, 3.65, 3.82], [4.06, 2.34, 9.82], [1.49, 4.76, 4.19], [1.03, 3.51, 9.27], [0.33, 2.36, 3.26], [9.51, 0.5, 1.84], [0.59, 0.65, 8.97], [3.21, 7.74, 8.16], [7.05, 2.76, 9.83], [2.85, 1.01, 3.74], [1.98, 7.29, 0.04], [10.17, 6.11, 4.17], [2.27, 7.27, 2.82], [6.45, 0.09, 0.48], [8.89, 4.6, 1.22], [6.76, 8.93, 8.79], [2.39, 1.76, 7.12], [6.92, 10.48, 6.09], [10.75, 5.94, 9.7], [4.85, 8.9, 2.61]], "Sn": [[1.57, 2.8, 4.76], [2.39, 3.39, 0.17], [9.99, 4.2, 10.35], [10.41, 0.63, 0.01], [0.07, 8.41, 6.66], [4.82, 8.78, 8.65], [0.45, 7.85, 3.51], [5.68, 2.03, 0.28], [2.51, 0.06, 5.73], [7.26, 4.17, 2.39], [7.49, 0.38, 2.4], [2.47, 0.29, 1.84], [2.01, 6.26, 9.02], [7.51, 9.12, 10.67], [3.45, 8.04, 1.33], [0.46, 2.23, 7.78], [10.78, 7.74, 0.03], [7.32, 8.6, 6.55], [6.73, 3.98, 8.2], [5.29, 5.88, 10.74], [10.43, 0.4, 3.71], [4.35, 1.68, 7.84], [6.46, 7.7, 2.62], [4.46, 2.24, 3.3], [5.32, 9.91, 4.87]]}}, "density": {"method": "The volume that VASP's r²SCAN+rVV10 gave after the learned potential's quench.", "known_error": "It was 4% from the measured density (root mean square) in 45 oxide glasses and dense films.", "g_per_cm3": 6.65}, "thermal_conductivity": {"method": "Calculated by the harmonic theory of Allen and Feldman, in r²SCAN+rVV10 without spin, by our plane-wave PAW DFT code. That relaxed the cell's atoms again at its volume, to 0.003 eV/Å, and found its force constants by perturbation theory, at 500 eV and Γ. They were interpolated to 4×4×4 wavevectors, with the long-ranged forces of the Born charges. A mode's diffusivity sums its couplings to the others by the heat flux, and we gave that sum's delta function a Gaussian's standard deviation of 1.1 meV, which is four spacings of the lower half of the modes. The modes have Bose–Einstein statistics, and the structure is frozen at every temperature. Anharmonicity, the long free paths of sound waves, any electrons' heat and a film's interfaces are left out.", "known_error": "It usually reads low, and it failed its check on films. For about 55 bulk oxide glasses at room temperature, it gave a median 0.8 of the measured value, and 0.65 to 1.1 for eight in ten. About a quarter of those were measured as diffusivities, which we multiplied by our own heat capacities. For 19 oxide and nitride films the median was 0.8 too, but that range was 0.5 to 1.6, and it predicted the changes between one laboratory's films no better than assuming none. In–Zn and In–Ga–Zn oxides read 0.45 to 0.75, and no oxide of Hf or Zr could be checked. Other temperatures are nearly unchecked, and the cold values can be much lower still, as Si₃N₄'s was at 100 K.", "at_300_k_w_per_m_k": 0.829, "along_x_y_and_z_at_300_k_w_per_m_k": [0.837, 0.789, 0.86], "by_temperature_w_per_m_k": {"100 K": 0.44, "150 K": 0.593, "200 K": 0.701, "250 K": 0.776, "300 K": 0.829, "400 K": 0.893, "500 K": 0.929, "600 K": 0.95}}, "dielectric_response": {"method": "Perturbation theory in r²SCAN+rVV10 by our DFT code, on a shifted 2×2×2 mesh, with the ions' part from the harmonic modes at Γ. One soft mode can dominate that part in a cell.", "known_error": "These weren't themselves checked against measurements. In 356 oxide cells both constants were a median 2% above those of a method in VASP, whose static constant erred by about 25% against measured oxides. That one was 1.6 to 1.8 times too high for five of nine films with much La or Zr, and only 0.4 to 0.6 of the four highest measured constants, those of Nb₂O₅, SrTa₂O₆, LaLuO₃ and a bismuth borate.", "electronic_dielectric_constant": 4.36, "static_dielectric_constant": 14.8, "mean_born_charges_e": {"Ga": 3.13, "In": 3.42, "O": -2.1, "Sn": 4.13}}, "run_times": ["r²SCAN+rVV10 relaxation, perturbation theory with a field and Allen–Feldman sums in our DFT code (100 atoms): 695 s on 16 vCPUs (Intel Xeon)."]}